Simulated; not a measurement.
{"formula": "C24H28Ni2", "space_group": "P-1", "property": "Bader charges", "method": {"name": "r²SCAN+rVV10, with Bader's analysis of the density", "program": "our DFT code", "known_error": "In our tests on over 100 crystals, our DFT code's and VASP's mean charges of an element differed by 0.01 e in the median, and by about 0.3 e at most, in perchlorates, where our DFT code's match a calculation with all the electrons."}, "notes": ["Sites are numbered by element in the order of the structure's list, and are given only where an element's atoms differ by 0.05 e or more.", "A Bader charge is not an oxidation state: in a salt it's usually smaller, and in an alloy it also counts how the atoms share the space.", "Our own script averages the atoms' charges, and gives any maximum of the density on a bond between two like atoms of a non-metal or metalloid to those atoms.", "The remaining notes are on the crystal's structure and ground state.", "Without a U, the gap in r²SCAN+rVV10 of a compound with moments on an open d shell can be several times too narrow.", "r²SCAN+rVV10 can choose the wrong magnetic order, or give one to a crystal that really has none."], "caution": "The crystal's structure or ground state is in some doubt; see the notes after the results.", "values": {"mean_charges_e": {"Ni": 0.72, "C": -0.1, "H": 0.03}, "charges_of_unlike_sites_e": {"C1": -0.08, "C2": -0.15, "C3": 0.01, "C4": -0.11, "C5": -0.08, "C6": -0.15, "C7": -0.01, "C8": -0.15, "C9": 0.0, "C10": -0.16, "C11": -0.14, "C12": -0.16, "H1": 0.01, "H2": 0.01, "H3": 0.05, "H4": 0.01, "H5": 0.05, "H6": 0.01, "H7": 0.01, "H8": 0.01, "H9": 0.03, "H10": 0.06, "H11": 0.07, "H12": 0.01, "H13": 0.07, "H14": 0.05}, "mean_basin_volumes_Å3": {"Ni": 12.7, "C": 10.1, "H": 6.8}}, "structure": {"cell": {"a": 7.305, "b": 8.071, "c": 9.721, "alpha": 68.12, "beta": 90.02, "gamma": 62.66}, "sites": [["Ni", "2i", 0.1534, 0.0758, 0.2978], ["C", "2i", 0.0226, 0.8781, 0.3747], ["C", "2i", 0.057, 0.8918, 0.5134], ["C", "2i", 0.0987, 0.687, 0.3503], ["C", "2i", 0.1198, 0.9148, 0.7363], ["C", "2i", 0.1617, 0.7724, 0.6685], ["C", "2i", 0.2513, 0.294, 0.1698], ["C", "2i", 0.2195, 0.8582, 0.8926], ["C", "2i", 0.2443, 0.1866, 0.0842], ["C", "2i", 0.3094, 0.5469, 0.743], ["C", "2i", 0.3977, 0.1469, 0.309], ["C", "2i", 0.3901, 0.9741, 0.1684], ["C", "2i", 0.4842, 0.949, 0.3076], ["H", "2i", 0.0127, 0.3713, 0.6299], ["H", "2i", 0.1213, 0.7139, 0.2343], ["H", "2i", 0.1581, 0.4573, 0.1366], ["H", "2i", 0.1186, 0.9677, 0.9365], ["H", "2i", 0.1473, 0.2537, 0.9735], ["H", "2i", 0.2496, 0.5649, 0.4266], ["H", "2i", 0.2527, 0.4631, 0.7062], ["H", "2i", 0.2505, 0.7055, 0.9707], ["H", "2i", 0.3307, 0.4868, 0.8662], ["H", "2i", 0.3696, 0.8574, 0.8938], ["H", "2i", 0.4444, 0.1792, 0.397], ["H", "2i", 0.4656, 0.5086, 0.7157], ["H", "2i", 0.4215, 0.8538, 0.1329], ["H", "2i", 0.3945, 0.1939, 0.6052]], "relaxed_in": "r²SCAN+rVV10", "starting_structure": "a measured one from the Crystallography Open Database"}, "ground_state": {"method": "r²SCAN+rVV10", "program": "our DFT code", "energy_above_hull_meV_per_atom": 170, "magnetic_order": "antiferromagnetic"}, "notes_on_the_results": {"notes": ["The remaining notes are on the crystal's structure and ground state.", "Its volume ends 6% smaller than in the measured structure from which it began. The calculation leaves out thermal and zero-point expansion.", "Against the structure on which the magnetic orders were first compared, the lowest one's relaxation strains the crystal by up to 2.0% and shifts atoms by up to 0.14 Å."]}, "run_times": {"this_property": ["Our DFT code, r²SCAN+rVV10 single point with Bader charges (54 atoms, 100 k-points, spin-polarised): 2.3 min on 16 vCPUs (AMD EPYC)."]}}